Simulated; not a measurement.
{"formula": "RuPS", "space_group": "P2_1", "property": "spin–orbit splittings at the band edges", "method": {"name": "r²SCAN with spin–orbit coupling", "program": "dft", "known_error": "In our tests on 11 semiconductors with no atom heavier than tellurium, r²SCAN's split-off energies were typically 5% under the measured ones (in Carrier and Wei, arXiv:cond-mat/0403409), while its gaps are usually too narrow, and its spin splittings have had only one test against measurement (Sakano et al., arXiv:1205.3005)."}, "notes": ["The bands, and so the gap, were made self-consistent with spin–orbit coupling, with no atom moved.", "Coordinates of k are in the reciprocal axes of the conventional cell.", "The remaining notes are on the crystal's structure and ground state.", "The gap in r²SCAN is typically 20 to 30% too narrow, by our tests."], "structure": {"cell": {"a": 5.777, "b": 5.774, "c": 5.849, "beta": 111.7}, "sites": [["Ru", "2a", 0.2252, 0, 0.458], ["Ru", "2a", 0.2243, 0.4962, 0.9607], ["P", "2a", 0.1615, 0.1296, 0.0676], ["P", "2a", 0.3427, 0.6228, 0.3833], ["S", "2a", 0.1641, 0.3815, 0.5631], ["S", "2a", 0.3411, 0.8891, 0.8862]], "relaxed_in": "r²SCAN", "starting_structure": "a calculated one from the Alexandria database"}, "values": {"r²SCAN_gap_without_the_coupling_eV": 1.11, "r²SCAN_gap_with_the_coupling_eV": 1.1, "valence_top_at": "zone-boundary point k = (0.5, 0, 0)", "conduction_bottom_at": "near k = (0, 0, 0.04)", "valence_spin_splitting_meV": 0, "valence_spin_splitting_coefficient_α_eV_Å": "under 0.05", "conduction_spin_splitting_meV": 6, "conduction_spin_splitting_coefficient_α_eV_Å": 0.07}, "ground_state": {"method": "r²SCAN", "program": "dft", "energy_above_hull_meV_per_atom": 47, "magnetic_order": "none"}, "notes_on_the_results": {"notes": ["Without the coupling, neither edge is a threefold level that lies clear of the other bands, so no split-off energy is given.", "Spins at the valence edge: the band's two branches lie within 1 meV of each other. Near the zone-boundary point k = (0.5, 0, 0) they have no splitting that is linear in k, or one with a coefficient under 0.05 eV Å. The fit gives about 0.042, which is too small to be resolved here.", "Spins at the conduction edge: the band's two branches lie 6.0 meV apart. The edge lies 0.048 Å⁻¹ from Γ, where time reversal makes them meet, and 1.3 meV lower than the band there. Near Γ they part by 2αk, with a linear coefficient α of 0.07 eV Å roughly along [1 0 2] and next to nothing across it. The spins keep mostly to one axis, along [2 0 −1]. Their component along it makes up 96% of their squared length, with each direction of k weighted by its splitting squared. Rashba's pattern makes up 30% of the spins' squared length, with the same weights.", "The remaining notes are on the crystal's structure and ground state.", "The crystal lies 47 meV per atom above another structure of this formula, one from our own calculations in space group P2_1/c."]}, "run_times": {"this_property": ["r²SCAN+SOC single point with band energies (12 atoms, 48 k-points, with a search for the band edges over many further k-points): 28 s on 16 vCPUs (AMD EPYC)."]}}